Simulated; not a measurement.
{"formula": "Rb3Y3PuO8", "space_group": "R-3m", "property": "effective masses", "method": {"name": "r²SCAN without spin–orbit coupling or phonons, as the bare bands' conductivity masses, averaged over each edge's carriers at 300 K", "program": "The DFT code and BoltzTraP2 26.3.1"}, "notes": ["A carrier's mass is the harmonic mean over directions.", "The distance to the next band is the least at one k-point, among the states within 0.1 eV of the edge.", "The masses are averaged over magnetic domains.", "A density-of-states mass is that of one band with both spins which would hold as many carriers.", "The moments are held in their order, which a real crystal may have lost at 300 K. Another order, even of nearly the same energy, can halve or double a heavy mass.", "Values are capped at 50 mₑ. A heavier mass is only rough, and the interpolation's noise can make it far too light.", "In reality an actinide's 5f bands are much changed by spin–orbit coupling and by correlation, which are left out, so the figures for any edge that is made of them are only a rough guide.", "Coordinates of k are in the reciprocal axes of the conventional cell.", "The remaining notes are on the crystal's structure and ground state.", "A partly filled 5f shell has several states in r²SCAN, and a calculation can end in one that is up to 0.1 eV per atom above the lowest, with another gap and another ranking of the magnetic orders.", "r²SCAN puts the filled 5f levels of plutonium too high and the empty ones too low, so the real gap may be much wider than r²SCAN's, as it was by 1.5 to 2 eV in our tests of three dioxides.", "r²SCAN can choose the wrong magnetic order, or give one to a crystal that really has none."], "caution": "Some of these results are doubtful; see the notes after them.", "values": {"electron_mass_mₑ": 7.5, "electron_masses_by_direction_mₑ": {"in the ab plane": 5.2, "along c": "over 50"}, "electron_density_of_states_mass_mₑ": 8.1, "effective_density_of_conduction_states_at_300_K_per_cm3": 5.8e+20, "conduction_bottom_at": "zone-boundary point k = (0.5, 0, 0.5)", "distance_to_the_next_conduction_band_of_its_spin_eV": 0.04, "distance_to_the_conduction_bottom_of_the_other_spin_eV": 1.01, "hole_mass_mₑ": 7.1, "hole_masses_by_direction_mₑ": {"in the ab plane": 4.9, "along c": "over 50"}, "hole_density_of_states_mass_mₑ": 5.3, "effective_density_of_valence_states_at_300_K_per_cm3": 3.1e+20, "valence_top_at": "Γ", "distance_to_the_next_valence_band_of_its_spin_eV": 0.01, "distance_to_the_valence_top_of_the_other_spin_eV": 1.88}, "structure": {"cell": {"a": 6.953, "c": 19.758}, "sites": [["Rb", "9d", 0.5, 0, 0.5], ["Y", "9e", 0.5, 0, 0], ["Pu", "3a", 0, 0, 0], ["O", "6c", 0, 0, 0.2765], ["O", "18h", 0.1623, 0.8377, 0.0555]], "relaxed_in": "r²SCAN", "starting_structure": "a calculated one from the Alexandria database"}, "ground_state": {"method": "r²SCAN", "program": "dft", "energy_above_hull_meV_per_atom": 29, "magnetic_order": "ferromagnetic", "kind_of_order_is_decided_in_this_method": false}, "notes_on_the_results": {"notes": ["Electrons, whose edge lies at the zone-boundary point k = (0.5, 0, 0.5): 5.21 mₑ in the ab plane and 55 along c, with a harmonic mean of 7.47. Their density-of-states mass, that of one band with both spins which would hold as many carriers as all their valleys do, is 8.11 mₑ. At the edge's own wavevector, the next band of its spin lies 0.27 eV higher. Among the states within 0.1 eV of the edge, that vertical distance falls to about 0.04 eV. The other spin's edge lies about 1.01 eV higher.", "Holes, whose edge lies at Γ: 4.94 mₑ in the ab plane and 58 along c, with a harmonic mean of 7.10. Their density-of-states mass, that of one band with both spins which would hold as many carriers as all their valleys do, is 5.31 mₑ. At the edge's own wavevector, the next band of its spin lies 0.05 eV lower. Among the states within 0.1 eV of the edge, that vertical distance falls to about 0.01 eV. The other spin's edge lies about 1.88 eV lower.", "The gap of these bands, 1.26 eV, is well under HSE06's, 3.32, so their edges may be other states than the real ones, or have other shapes.", "The remaining notes are on the crystal's structure and ground state.", "The ground state's moments on plutonium are the spins alone, without the orbital moments that spin–orbit coupling brings. The real moments on plutonium, and their order, may be quite different, or they may vanish.", "The magnetic order is undecided, since the lowest states are too close to rank with confidence.", "The gap depends on the order: in r²SCAN and on the same k-points, another state, with opposed spins and no net moment, has a gap that is 0.11 eV wider."], "on_the_method": {"known_error": "We have no test on magnets or on bands as narrow as its electrons' and holes', whose masses depend strongly on the functional, and whose real carriers often hop as small polarons."}}, "run_times": {"this_property": ["r²SCAN single point with band energies, 5 runs (15 atoms, 135 k-points, spin-polarised): from 60 s (bands at 57 k-points) to 2.9 min (bands at 293 k-points) on 16 vCPUs (Intel Xeon), summing to 11 min.", "BoltzTraP2, band interpolation and Boltzmann transport (15 atoms, 5 bands, 427 irreducible k-points): 7 s on 4 vCPUs (AMD EPYC).", "Together these used 2.8 vCPU-hours."]}}